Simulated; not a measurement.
{"formula": "MoO3", "space_group": "P2_1/c", "property": "quasiparticle band gap", "method": {"name": "G₀W₀ from r²SCAN, without phonons or spin–orbit coupling, but for the values that name the coupling", "program": "dft", "known_error": "In our tests on 47 oxides of early transition metals, G₀W₀ from r²SCAN was nearly always too wide: by 0.3 eV on average against ten band gaps, and by 1.2 against 37 edges of absorption. With Ti, V or Cr that is probably partly because our basis is incomplete."}, "notes": ["For the gap with spin–orbit coupling, each band edge is moved as the coupling moves it in r²SCAN.", "Excitons absorb light below this gap: by some tens of meV in a covalent semiconductor, by up to several tenths of an eV in an oxide, and by 1 to 4 eV where molecular ions or separate groups, such as NO₂⁻ or VO₄³⁻, hold them.", "The DFT code gives the quasiparticle levels, and our own scripts extrapolate them in plane waves and k-points and interpolate them onto a denser mesh of k-points.", "Coordinates of k are in the reciprocal axes of the conventional cell."], "caution": "Some of these results are doubtful; see the notes after them.", "values": {"band_gap_eV": 3.08, "gap_type": "direct, or nearly so", "valence_top_at": "Γ", "conduction_bottom_at": "Γ", "least_direct_gap_eV": 3.08, "numerical_error_eV": 0.07, "quasiparticle_weight_at_valence_top": 0.72, "quasiparticle_weight_at_conduction_bottom": 0.77, "gap_between_the_same_states_in_r²SCAN_eV": 1.95, "gap_between_the_same_states_with_bare_exchange_eV": 11.4, "band_gap_with_spin_orbit_eV": 3.07, "least_direct_gap_with_spin_orbit_eV": 3.07}, "measured": ["Measured on MoO3 (orthorhombic layered, Pnma): band gap 3.0 eV.", "Measured on MoO3 (Pnma): band gap 2.9 eV (crystalline).", "Measured on MoO3 (Pnma): optical gap 3.05 eV (approximate).", "Measured on MoO3 (orthorhombic alpha-MoO3, Pnma): smallest direct gap 3.2 eV (nanostructure, diffuse reflectance spectroscopy)."], "structure": {"cell": {"a": 7.192, "b": 7.62, "c": 10.526, "beta": 131.97}, "sites": [["Mo", "4e", 0.0389, 0.0436, 0.2871], ["Mo", "4e", 0.4589, 0.5349, 0.7083], ["O", "4e", 0.0221, 0.239, 0.7294], ["O", "4e", 0.2073, 0.0139, 0.9976], ["O", "4e", 0.2136, 0.0538, 0.5039], ["O", "4e", 0.284, 0.5351, 0.2835], ["O", "4e", 0.2864, 0.5357, 0.7883], ["O", "4e", 0.4894, 0.739, 0.2071]], "relaxed_in": "r²SCAN", "starting_structure": "a calculated one from the Materials Project"}, "ground_state": {"method": "r²SCAN", "program": "dft", "energy_above_hull_meV_per_atom": 0, "band_gap_eV": 1.95, "magnetic_order": "none"}, "notes_on_the_results": {"notes": ["Other k-points, in another valley or along a flat band, lie so near an edge in energy that whether the gap is direct is too close to tell. Taken at face value, the valence band is about as high at the zone-boundary point k = (0, 0, 0.5) as at Γ.", "On 16 k-points, with the screening and the empty bands cut off at 100 eV, G₀W₀'s gap is an unconverged 2.90 eV. Extrapolating the mesh, from 8 and 16 points, changes that by +0.01 eV. Extrapolating the basis, by runs with harder PAW files and cutoffs of up to 260 eV on a coarser mesh, and by a remainder that is fitted to higher cutoffs in small cells, changes it by +0.17 eV. The numerical error is about ±0.07 eV, mostly from the basis.", "Spin–orbit coupling changes r²SCAN's gap by under 0.02 eV."]}, "run_times": {"this_property": ["G₀W₀@r²SCAN quasiparticle energies with their ground state, 3 runs (32 atoms): from 28 s (2×2×2 k-mesh, 1,102 bands, 100 eV screening cutoff) to 56 s (16 k-points, 1,102 bands, 100 eV screening cutoff) on 16 vCPUs (AMD EPYC), summing to 2.1 min.", "G₀W₀@r²SCAN quasiparticle energies with their ground state, 2 runs (32 atoms, 2 k-points): 24 s (1,102 bands, 100 eV screening cutoff) and 51 s (1,176 bands, 105 eV screening cutoff) on 4 vCPUs (AMD EPYC).", "G₀W₀@r²SCAN quasiparticle energies with their ground state (32 atoms, 2 k-points, 4,211 bands, 260 eV screening cutoff): 85 s on 60 vCPUs (Intel Xeon).", "r²SCAN+SOC single point with band energies (32 atoms, 24 k-points, with a search for the band edges over many further k-points): 32 s on 16 vCPUs (AMD EPYC).", "Together these used 2.2 vCPU-hours."]}}